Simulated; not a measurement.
{"formula": "KTcO4", "space_group": "I4_1/a", "property": "effective masses", "method": {"name": "r²SCAN without spin–orbit coupling or phonons, as the bare bands' conductivity masses, averaged over each edge's carriers at 300 K", "program": "The DFT code and BoltzTraP2 26.3.1"}, "notes": ["A carrier's mass is the harmonic mean over directions.", "The distance to the next band is the least at one k-point, among the states within 0.1 eV of the edge.", "The remaining notes are on the crystal's structure and ground state.", "The gap in r²SCAN is typically 20 to 30% too narrow, by our tests."], "caution": "Some of these results are doubtful; see the notes after them.", "structure": {"origin_choice": 2, "cell": {"a": 5.657, "c": 12.62}, "sites": [["K", "4a", 0, 0.25, 0.125], ["Tc", "4b", 0, 0.25, 0.625], ["O", "16f", 0.1198, 0.0314, 0.7024]], "relaxed_in": "r²SCAN", "starting_structure": "a calculated one from the Materials Project"}, "values": {"electron_mass_mₑ": 3.5, "electron_masses_by_direction_mₑ": {"in the ab plane": 2.9, "along c": 6.1}, "electron_density_of_states_mass_mₑ": 3.3, "effective_density_of_conduction_states_at_300_K_per_cm3": 1.5e+20, "conduction_bottom_at": "Γ", "distance_to_the_next_conduction_band_eV": 0.05, "hole_mass_mₑ": 7.7, "hole_masses_by_direction_mₑ": {"in the ab plane": 6.9, "along c": 10}, "hole_density_of_states_mass_mₑ": 16, "effective_density_of_valence_states_at_300_K_per_cm3": 1.6e+21, "valence_top_at": "Γ", "distance_to_the_next_valence_band_eV": 0.0}, "ground_state": {"method": "r²SCAN", "program": "dft", "energy_above_hull_meV_per_atom": 0, "magnetic_order": "none"}, "notes_on_the_results": {"notes": ["Two bands meet at the valence top.", "The remaining notes are on the crystal's structure and ground state.", "Learned potentials relaxed some other structures of this formula and put them higher, and DFT didn't calculate them, so one may still be lower."], "on_the_method": {"known_error": "We have no test on bands as narrow as its electrons' and holes', whose masses depend strongly on the functional, and whose real carriers often hop as small polarons."}}, "run_times": {"this_property": ["r²SCAN single point with band energies, 2 runs (12 atoms, 4×4×4 k-mesh): 7 s (bands at 1 k-point) and 10 s (bands at 44 k-points) on 4 vCPUs (AMD EPYC).", "r²SCAN single point with band energies, 4 runs (12 atoms, 4×4×4 k-mesh): from 8 s (bands at 275 k-points) to 10 s (bands at 320 k-points) on 16 vCPUs (AMD EPYC), summing to 35 s.", "BoltzTraP2, band interpolation and Boltzmann transport (12 atoms, 10 bands, 562 irreducible k-points): 8 s on 4 vCPUs (AMD EPYC).", "Together these used 11 vCPU-minutes."]}}